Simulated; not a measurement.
{"formula": "Ba5PdP", "space_group": "P2_1/m", "property": "magnetic ground state among collinear orders", "method": {"name": "r²SCAN+rVV10", "program": "dft", "known_error": "On metals with no moment on V to Ni or in an f shell in our tests, it told rightly whether a magnet has a net moment or is an antiferromagnet in 4 of 7, gave moments to 7 of 18 that have no magnetic order, and made weak magnets' moments several times too large. Its competing phases and elements may have used any of our builds. Put on one zero, their energies agreed within 0.13 meV per atom in nine of ten, but about one magnetic run in fifty ended in another state."}, "notes": ["The moments are spins alone, and a site's is that within a sphere whose radius is about 0.4 of its atom's shortest bond.", "A label such as Ba1 counts that element's sites, in the structure's order."], "caution": "Some of these results are doubtful; see the notes after them.", "values": {"magnetic_order": "antiferromagnetic", "kind_of_order_is_decided_in_this_method": true, "net_moment_μB_per_formula_unit": 0.0, "site_moments_μB": {"Ba1": [0.01, -0.01], "Ba2": [0.03, -0.03], "Ba4": [0.01, -0.01], "Ba5": [0.01, -0.01], "P": [0.01, -0.01]}, "list_of_orders": [{"order": "the ground state's order (spins opposed in none of the Ba2–Ba2 pairs at 4.45 Å and all at 7.48 Å)", "energy_meV_per_magnetic_atom": -11.1}, {"order": "an opposed order", "energy_meV_per_magnetic_atom": -3.7}, {"order": "parallel spins", "energy_meV_per_magnetic_atom": 0}]}, "structure": {"cell": {"a": 8.551, "b": 4.497, "c": 17.078, "beta": 90.16}, "sites": [["Ba", "2e", 0.0729, 0.25, 0.2142], ["Ba", "2e", 0.1298, 0.25, 0.5907], ["Ba", "2e", 0.394, 0.25, 0.7892], ["Ba", "2e", 0.6191, 0.25, 0.5864], ["Ba", "2e", 0.7815, 0.25, -0.0003], ["Pd", "2e", 0.6353, 0.25, 0.3709], ["P", "2e", 0.0859, 0.25, 0.8878]], "relaxed_in": "r²SCAN+rVV10", "starting_structure": "a calculated one from the Alexandria database"}, "ground_state": {"method": "r²SCAN+rVV10", "program": "dft", "energy_above_hull_meV_per_atom": 48}, "notes_on_the_results": {"notes": ["By their coarse meshes of k-points, the list's energies can be several meV off.", "Spins are parallel out to 4.50 Å, and opposed in all of the Ba2–Ba2 pairs at 7.41 Å and in none at 7.74 Å. Each spin is spread over several atoms or lies between them. The spin density's absolute value adds up to 1.90 μB per formula unit, and the moments within atomic spheres, without their signs, to 0.08. The state that counts as parallel spins has a net moment of 0.63 μB per formula unit, though part of that state's own spin density is opposed, so that its absolute value adds up to 2.03. DFT often gives a metal weak moments that the real one lacks, so this one's may not be real.", "This is the lowest state found from 19 collinear starts. The list's distances and energies, per magnetic atom, are from rougher runs with fewer k-points, on the structure relaxed from parallel spins. With the two compared states relaxed and with the full k-points, this state lies 26 meV per magnetic atom below parallel spins. Most of the moment lies outside the spheres of the atoms that count as magnetic, so these energies aren't couplings between those atoms' spins. The list leaves out the starts that lost their opposed spins, or that were compared only on other k-points, and some higher states. On the structure relaxed from parallel spins, this order lies 17.0 meV per magnetic atom below them with the full k-points, and 17.2 below them with a finer mesh. The atoms that count as magnetic here are 1/5 of the Ba.", "This order ends lower than in the list, after a relaxation that strains the crystal by up to 2.3% and shifts atoms by up to 0.07 Å."]}}